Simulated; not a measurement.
{"material": "amorphous In₄₈Zn₂₆Zr₂₆ oxide", "nominal_atomic_percent": {"In": 19.2, "O": 60.0, "Zn": 10.4, "Zr": 10.4}, "how_its_cells_were_made": "The learned potential PET-MAD-S 1.6 cooled 6 melts of about 102 atoms (starting temperature 3500 to 4300 K) at 78 to 95 K/ps, with its pressure corrected to DFT's, to 45% of their starting temperature, and then to 300 K in a few ps. VASP, in r²SCAN+rVV10 without spin, then relaxed each glass's atoms and volume at 0 K. Springs kept the hot anions from pairing. So fast a quench leaves more disorder than a real glass has, and the composition may really crystallise or unmix.", "cells": 6, "density": {"method": "The volume that VASP's r²SCAN+rVV10 gave after the learned potential's quench.", "known_error": "It was 4% from the measured density (root mean square) in 45 oxide glasses and dense films.", "g_per_cm3": 6.11}, "thermal_conductivity": {"method": "Calculated by the harmonic theory of Allen and Feldman, in r²SCAN+rVV10 without spin, by our plane-wave PAW DFT code. That relaxed each cell's atoms again at its volume, to 0.003 eV/Å, and found its force constants by perturbation theory, at 500 eV and Γ. They were interpolated to 4×4×4 wavevectors, with the long-ranged forces of the Born charges. A mode's diffusivity sums its couplings to the others by the heat flux, and we gave that sum's delta function a Gaussian's standard deviation of 0.92 to 1 meV, which is four spacings of the lower half of the modes. The modes have Bose–Einstein statistics, and the structure is frozen at every temperature. Anharmonicity, the long free paths of sound waves, any electrons' heat and a film's interfaces are left out.", "known_error": "It usually reads low, and it failed its check on films. For about 55 bulk oxide glasses at room temperature, it gave a median 0.8 of the measured value, and 0.65 to 1.1 for eight in ten. About a quarter of those were measured as diffusivities, which we multiplied by our own heat capacities. For 19 oxide and nitride films the median was 0.8 too, but that range was 0.5 to 1.6, and it predicted the changes between one laboratory's films no better than assuming none. In–Zn and In–Ga–Zn oxides read 0.45 to 0.75, and no oxide of Hf or Zr could be checked. Other temperatures are nearly unchecked, and the cold values can be much lower still, as Si₃N₄'s was at 100 K.", "numerical_tests": "In tests on three to fourteen oxide cells each, other k-points, a higher cutoff or HSE06 moved the value at 300 K by under 2%. Twice the atoms moved Al₂O₃'s by 2%, and SiO₂'s by −1 ± 8%. VASP's force constants, with our own sum, agreed within 3% in two cells.", "cautions": ["Some of these results are doubtful; see the notes after them."], "at_300_k_w_per_m_k": 0.847, "its_standard_error_over_the_cells": 0.01, "by_cell_at_300_k_w_per_m_k": {"1": 0.829, "2": 0.859, "3": 0.888, "4": 0.831, "5": 0.809, "6": 0.865}, "thermal_diffusivity_at_300_k_mm2_per_s": 0.336, "by_temperature_w_per_m_k": {"100 K": 0.462, "150 K": 0.617, "200 K": 0.724, "250 K": 0.797, "300 K": 0.847, "400 K": 0.907, "500 K": 0.939, "600 K": 0.958}, "notes_on_the_results": {"cautions": ["In cell 4, the Bragg reflections are near or over our limit for a glass, so there may be some crystalline order."]}}, "minimum_thermal_conductivity": {"method": "Cahill and Pohl's formula, for comparison, with the speeds of sound from Voigt's averages of VASP's r²SCAN+rVV10 elastic constants. For those a learned potential proposed how the ions follow a strain.", "known_error": "For about 75 oxides and nitrides, the value at 300 K was a median 1.0 times the measured one, and 0.7 to 1.6 for eight in ten. Such cells' Young's moduli average about a fifth under the measured ones, so the speeds are probably a tenth low.", "longitudinal_and_transverse_speeds_km_per_s": [5.27, 2.58], "at_300_k_w_per_m_k": 0.93, "at_high_temperature_w_per_m_k": 1.0}, "thermodynamics": {"method": "Our harmonic sums over the same r²SCAN+rVV10 modes of our DFT code, at constant volume.", "known_error": "They weren't checked against measurements. They leave out anharmonicity, expansion, the glass transition and the configurational entropy.", "heat_capacity_j_per_g_k": {"100 K": 0.185, "150 K": 0.27, "200 K": 0.334, "250 K": 0.38, "300 K": 0.412, "400 K": 0.452, "500 K": 0.474, "600 K": 0.487}, "vibrational_entropy_at_300_k_j_per_k_and_mole_of_atoms": 22.1, "zero_point_energy_mev_per_atom": 60.9}, "vibrations": {"method": "Our sums over the same harmonic r²SCAN+rVV10 modes and Allen–Feldman diffusivities of our DFT code, with the cells pooled. A participation ratio is 1 where all atoms share a mode's energy equally.", "known_error": "They weren't checked against measurements. In four cells of various glasses, VASP's wavenumbers agreed within about 5 cm⁻¹ (root mean square). So small a cell describes the lowest band poorly, and overstates a localised mode's participation ratio.", "columns": ["per cent of the modes", "their mean diffusivity in mm²/s", "per cent of the conductivity at 300 K", "their mean participation ratio at Γ", "per cent of the infrared intensity at Γ, by the Born charges of every cell"], "by_wavenumber_per_cm": {"0 to 50": [1.9, 0.845, 6.0, 0.2, 0.2], "50 to 100": [9.3, 0.468, 16.1, 0.28, 1.2], "100 to 150": [12.1, 0.416, 18.3, 0.33, 1.9], "150 to 200": [9.8, 0.392, 13.7, 0.38, 4.2], "200 to 250": [8.9, 0.319, 9.7, 0.39, 5.8], "250 to 300": [8.1, 0.244, 6.4, 0.38, 10.1], "300 to 350": [6.9, 0.25, 5.4, 0.34, 12.7], "350 to 400": [6.7, 0.269, 5.2, 0.3, 18.0], "400 to 450": [7.3, 0.286, 5.6, 0.3, 15.4], "450 to 500": [7.0, 0.263, 4.6, 0.29, 11.4], "500 to 550": [6.3, 0.251, 3.6, 0.27, 7.1], "550 to 600": [5.5, 0.233, 2.6, 0.24, 4.1], "600 to 650": [4.4, 0.217, 1.8, 0.18, 3.6], "650 to 700": [3.3, 0.165, 0.9, 0.14, 2.4], "700 to 750": [1.8, 0.09, 0.2, 0.09, 1.1], "750 to 800": [0.9, 0.057, 0.1, 0.05, 0.8], "800 to 850": [0.1, 0.029, 0.0, 0.03, 0.1]}}, "dielectric_response": {"method": "Perturbation theory in r²SCAN+rVV10 by our DFT code, on a shifted 2×2×2 mesh, with the ions' part from the harmonic modes at Γ. One soft mode can dominate that part in a cell, so these are medians over every cell.", "known_error": "These weren't themselves checked against measurements. In 356 oxide cells both constants were a median 2% above those of a method in VASP, whose static constant erred by about 25% against measured oxides. That one was 1.6 to 1.8 times too high for five of nine films with much La or Zr, and only 0.4 to 0.6 of the four highest measured constants, those of Nb₂O₅, SrTa₂O₆, LaLuO₃ and a bismuth borate.", "electronic_dielectric_constant": 4.4, "static_dielectric_constant": 17.9, "mean_born_charges_e": {"In": 3.28, "O": -2.29, "Zn": 2.16, "Zr": 4.95}}, "run_times": ["r²SCAN+rVV10 relaxation, perturbation theory with a field and Allen–Feldman sums in our DFT code, 6 runs (98 to 105 atoms): 508 to 771 s each on 16 vCPUs (AMD EPYC)."]}